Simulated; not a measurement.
{"formula": "NaGaS2", "space_group": "I-42d", "property": "spin–orbit splittings at the band edges", "method": {"name": "r²SCAN with spin–orbit coupling", "program": "dft", "known_error": "In our tests on 11 semiconductors with no atom heavier than tellurium, r²SCAN's split-off energies were typically 5% under the measured ones (in Carrier and Wei, arXiv:cond-mat/0403409), while its gaps are usually too narrow, and its spin splittings have had only one test against measurement (Sakano et al., arXiv:1205.3005)."}, "notes": ["The bands, and so the gap, were made self-consistent with spin–orbit coupling, with no atom moved.", "The remaining notes are on the crystal's structure and ground state.", "The gap in r²SCAN is typically 20 to 30% too narrow, by our tests."], "values": {"r²SCAN_gap_without_the_coupling_eV": 3.28, "r²SCAN_gap_with_the_coupling_eV": 3.27, "valence_top_at": "Γ", "conduction_bottom_at": "Γ", "valence_spin_splitting_meV": 0, "valence_spin_splitting_coefficient_α_eV_Å": "under 0.05", "conduction_spin_splitting_meV": 0, "conduction_spin_splitting_coefficient_α_eV_Å": "under 0.05"}, "structure": {"cell": {"a": 6.329, "c": 9.085}, "sites": [["Na", "4a", 0, 0, 0], ["Ga", "4b", 0, 0, 0.5], ["S", "8d", 0.3129, 0.25, 0.125]], "relaxed_in": "r²SCAN", "starting_structure": "a calculated one, made by putting other elements into a structure from the Materials Project or the Crystallography Open Database and relaxing it with the learned potential PET-OMat"}, "ground_state": {"method": "r²SCAN", "program": "dft", "energy_above_hull_meV_per_atom": 0, "magnetic_order": "none"}, "notes_on_the_results": {"notes": ["Without the coupling, neither edge is a threefold level that lies clear of the other bands, so no split-off energy is given.", "Spins at the valence edge: the band's two branches lie within 1 meV of each other. Near Γ they have no splitting that is linear in k, or one with a coefficient under 0.05 eV Å. The fit gives about 0.030, which is too small to be resolved here.", "Spins at the conduction edge: the band's two branches lie within 1 meV of each other. Near Γ they have no splitting that is linear in k, or one with a coefficient under 0.05 eV Å."]}, "run_times": {"this_property": ["r²SCAN+SOC single point with band energies (8 atoms, 75 k-points, with a search for the band edges over many further k-points): 18 s on 16 vCPUs (Intel Xeon)."]}}